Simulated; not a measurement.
{"formula": "CaZnPBr", "space_group": "R-3m", "property": "orbital make-up of the electronic states", "method": {"name": "r²SCAN+rVV10, with Löwdin's projections of the states", "program": "our DFT code", "known_error": "In our tests on 61 crystals, our DFT code and VASP agreed within 0.05 eV on a centre and 1 point on a share nine times in ten, but another choice of orbitals often changes a share by 10 to 60% of itself, and typically moves a centre by 0.1 eV, or by 0.3 for an early metal's d and 0.7 for a metal's p."}, "notes": ["Our DFT code projects the states on free atoms' orbitals, made orthogonal by Löwdin's method, and our own script averages over energy, so counts and shares are approximate.", "A shell's centre is the mean energy of the middle 80% of its filled states, over all its element's atoms, and its marks are the means around their 10% and 90% points. Its count includes its share of the bonds, so a formally empty shell has one too.", "In our tests against measurement (in arXiv:1505.05245 and arXiv:2007.11150), r²SCAN put the d states of Zn and Cd 1.6 to 3.2 eV too high.", "Energies are from the valence-band top, and states are counted down to −17 eV. A shell may have gaps between its marks, so its centre is a mean and needn't be a level. Weight in a distant band can pull a mark far out, and the centre too.", "The shares of the highest filled and the lowest empty state are means over any states that are degenerate with them. Those within 0.3 eV can differ, since a flatter band nearby can outweigh that state.", "The empty d shell of Ca is projected on for the shares, and not for the counts.", "The d shell of Ca is wide enough to take in part of the neighbours' states, so its weight in the filled states can be too high.", "These states are calculated without spin–orbit coupling, which would split Br 4p.", "The remaining notes are on the crystal's structure and ground state.", "The gap in r²SCAN+rVV10 is typically 20 to 30% too narrow, by our tests."], "caution": "Some of these results are doubtful; see the notes after them.", "structure": {"cell": {"a": 4.045, "c": 39.667}, "sites": [["Ca", "6c", 0, 0, 0.0853], ["Zn", "6c", 0, 0, 0.3107], ["P", "6c", 0, 0, 0.3737], ["Br", "6c", 0, 0, 0.2067]], "relaxed_in": "r²SCAN+rVV10", "starting_structure": "a calculated one from the Alexandria database"}, "values": {"filled_shells": {"Zn 3d": {"electrons_per_atom": 10.0, "centre_eV": -7.02, "lower_mark_eV": -7.3, "upper_mark_eV": -6.6}, "P 3p": {"electrons_per_atom": 4.8, "centre_eV": -2.5, "lower_mark_eV": -5.5, "upper_mark_eV": -0.8}, "Br 4p": {"electrons_per_atom": 5.7, "centre_eV": -3.21, "lower_mark_eV": -4.0, "upper_mark_eV": -2.6}}, "shares_within_0.3_eV_of_the_valence_band_top_percent": {"P 3p": 81, "Ca 3d": 8, "Zn 3d": 5, "Br 4p": 3, "the rest": 3}, "shares_within_0.3_eV_of_the_conduction_band_bottom_percent": {"Ca 3d": 34, "P 3p": 11, "Zn 3d": 1, "Br 4p": 1, "the rest": 54}, "shares_of_the_highest_filled_state_percent": {"P 3p": 82, "Ca 3d": 8, "Zn 3d": 5, "Br 4p": 4, "the rest": 2}, "shares_of_the_lowest_empty_state_percent": {"Ca 3d": 8, "Zn 3d": 1, "the rest": 91}}, "ground_state": {"method": "r²SCAN+rVV10", "program": "our DFT code", "energy_above_hull_meV_per_atom": 13, "magnetic_order": "none"}, "notes_on_the_results": {"notes": ["The rest of the states lies in shells that aren't named, such as most elements' outer s, or in no orbital, as between the atoms. At the conduction-band bottom it is so large that the named shells are a poor description. Most metals' empty p shells aren't projected on, so their neighbours' counts and shares take in part of that weight."]}, "run_times": {"this_property": ["Our DFT code, r²SCAN+rVV10 single point with density of states, 2 runs (8 atoms, 7×7×7 k-mesh, 16×16×16 k-mesh for the density of states): 27 to 31 s each on 16 vCPUs (Intel Xeon).", "Of these, the runs added for the analysis of the shells (methods run: r²SCAN+rVV10) used 8.3 vCPU-minutes.", "Of these, the runs added for the analysis of the band edges (methods run: r²SCAN+rVV10) used 7.2 vCPU-minutes.", "A calculation may also rest on runs that weren't added for it."]}}